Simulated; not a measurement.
{"formula": "Sr3Tl2Pb", "space_group": "Cmmm", "property": "orbital make-up of the electronic states", "method": {"name": "r²SCAN, with Löwdin's projections of the states", "program": "our DFT code", "known_error": "In our tests on 61 crystals, our DFT code and VASP agreed within 0.05 eV on a centre and 1 point on a share nine times in ten, but another choice of orbitals often changes a share by 10 to 60% of itself, and typically moves a centre by 0.1 eV, or by 0.3 for an early metal's d and 0.7 for a metal's p."}, "notes": ["Our DFT code projects the states on free atoms' orbitals, made orthogonal by Löwdin's method, and our own script averages over energy, so counts and shares are approximate.", "A shell's centre is the mean energy of the middle 80% of its filled states, over all its element's atoms, and its marks are the means around their 10% and 90% points. Its count includes its share of the bonds, so a formally empty shell has one too.", "Energies are from the Fermi level, and states are counted down to −17 eV. A shell may have gaps between its marks, so its centre is a mean and needn't be a level. Weight in a distant band can pull a mark far out, and the centre too.", "Densities of states are of both spins, and are converged to about 5%, except beside narrow peaks and in dips. Those at the Fermi level are averaged over about 0.1 eV, so beside a steep edge they take in its tail.", "The rest of the states lies in shells that aren't named, such as most elements' outer s, or in no orbital, as between the atoms. Most metals' empty p shells aren't projected on, so their neighbours' counts and shares take in part of that weight.", "The empty d shell of Sr is projected on for the shares, and not for the counts.", "The d shell of Sr is wide enough to take in part of the neighbours' states, so its weight at the Fermi level can be too high.", "These states are calculated without spin–orbit coupling, which would split Pb 6p and Tl 6p."], "structure": {"cell": {"a": 5.805, "b": 17.584, "c": 3.989}, "sites": [["Sr", "2a", 0, 0, 0], ["Sr", "4i", 0, 0.336, 0], ["Tl", "4j", 0, 0.175, 0.5], ["Pb", "2c", 0.5, 0, 0.5]], "relaxed_in": "r²SCAN", "starting_structure": "a calculated one from the Alexandria database"}, "values": {"filled_shells": {"Tl 6s": {"electrons_per_atom": 1.7, "centre_eV": -6.49, "lower_mark_eV": -7.3, "upper_mark_eV": -4.3}, "Tl 6p": {"electrons_per_atom": 2.5, "centre_eV": -1.22, "lower_mark_eV": -3.5, "upper_mark_eV": -0.3}, "Pb 6s": {"electrons_per_atom": 1.8, "centre_eV": -8.42, "lower_mark_eV": -8.9, "upper_mark_eV": -6.4}, "Pb 6p": {"electrons_per_atom": 3.6, "centre_eV": -1.46, "lower_mark_eV": -2.5, "upper_mark_eV": -0.4}}, "states_at_the_fermi_level_per_eV_per_atom": 0.51, "mean_states_per_eV_per_atom_in_ranges_from_the_fermi_level": {"−1.5 to 0 eV": 0.66, "−0.3 to 0 eV": 0.57, "0 to 0.3 eV": 0.41, "0 to 1.5 eV": 0.51}, "shares_at_the_fermi_level_percent": {"Tl 6p": 37, "Sr 4d": 30, "Pb 6p": 23, "Tl 6s": 3, "Pb 6s": 1, "the rest": 5}, "states_at_the_fermi_level_per_eV_per_atom_of_its_element": {"Sr 4d": 0.31, "Tl 6s": 0.05, "Tl 6p": 0.57, "Pb 6s": 0.036, "Pb 6p": 0.71}}, "ground_state": {"method": "r²SCAN", "program": "our DFT code", "energy_above_hull_meV_per_atom": 22, "magnetic_order": "none"}, "notes_on_the_results": {"notes": ["Within 1.5 eV of the Fermi level the density of states, per eV and atom and averaged over about 0.1 eV, is highest (1.02) at the lower end of that range. Within 1.5 eV of the Fermi level it is lowest (0.39) at +0.25 eV."]}, "run_times": {"this_property": ["Our DFT code, r²SCAN single point with density of states, 2 runs (6 atoms, 441 k-points, 2,448-point k-mesh for the density of states): 41 s each on 16 vCPUs (Intel Xeon).", "Of these, the runs added for the analysis of the shells (methods run: r²SCAN) used 11 vCPU-minutes.", "Of these, the runs added for the analysis of the Fermi level (methods run: r²SCAN) used 11 vCPU-minutes.", "A calculation may also rest on runs that weren't added for it."]}}